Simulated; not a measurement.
{"series": "Core levels of the products of the adsorption of HBr on bare silicides and aluminides", "what_changes": "the compound", "about": "These values are gathered from the members' own records, and the series may have further members that aren't given here. A pair of members is compared in the methods that have both. The methods disagree on it if two put it in opposite orders, each by more than any stated margin, and it's otherwise too close to tell if one is within that margin. Signs are counted likewise. A percentage is null where the mean size is within the margin. Agreement between methods doesn't show that they're right.", "quantities": [{"quantity": "Br 3d5/2 binding energy from the Fermi level, in eV", "methods_and_checks": ["Plane-wave PAW DFT in VASP 6.6.1, as the difference of total energies with and without a core hole, corrected on a surface for the hole's periodic images. Each functional takes the same structure, which r²SCAN+rVV10 in our DFT code relaxed, mostly from a learned potential's proposal. Each element's binding energies are tied to one measured line, so the functionals' agreement on their size shows little, and it's their changes between members that test them. The runs have a frozen core, and on our test molecules r²SCAN's 2p shifts of Al, Si, P and S were on average 6 to 7% larger than all-electron PySCF's, by up to 0.6 eV, and some metals' were off by as large a share or more. A small shift whose initial- and final-state parts nearly cancel can be off by a larger one. A member with unlike atoms of an element gives the sort that its note names. Unless the quantity names an element, that atom can be of another element from one member to the next, as the one that binds comes first. Outside metals each face has its own zero, its vacuum level, so a change of binding energy between faces includes that of their potentials, and spectra wouldn't show it as it stands. Members can differ in their site and coverage, and their own records have the known errors."], "members": [{"member": "bare C54-TiSi₂(001)", "note": "3d5/2 of Br, bonded to Ti of the surface; its sort is unchecked against measurements", "r²SCAN": 68.5, "RPBE": 68.56, "PBEsol": 68.56}, {"member": "bare CoSi₂(111), ending in a Si–Co–Si trilayer", "note": "3d5/2 of Br, bonded to Si and Co of the surface; its sort is unchecked against measurements", "r²SCAN": 68.96, "RPBE": 69.04, "PBEsol": 69.05}, {"member": "bare NiSi(010), in the setting Pnma, whose b is the shortest axis", "note": "3d5/2 of Br, bonded to Si of the surface; its sort is unchecked against measurements", "r²SCAN": 68.82, "RPBE": 68.87, "PBEsol": 68.84}, {"member": "bare NiAl(110)", "note": "3d5/2 of Br, bonded to Al and 2 Ni of the surface; its sort is unchecked against measurements", "r²SCAN": 69.23, "RPBE": 69.3, "PBEsol": 69.3}, {"member": "bare RuAl(110)", "note": "3d5/2 of Br, bonded to 2 Ru and Al of the surface; its sort is unchecked against measurements", "r²SCAN": 69.06, "RPBE": 69.15, "PBEsol": 69.16}], "agreement": {"margin": 0.1, "all methods": {"on_each_member's_sign": {"agree": 5, "disagree": 0}, "on_each_pair's_order": {"agree": 9, "disagree": 0, "too_close_to_tell": 1}}, "RPBE against r²SCAN": {"on_each_member's_sign": {"agree": 5, "disagree": 0}, "on_each_pair's_order": {"agree": 9, "disagree": 0, "too_close_to_tell": 1}, "mean_difference": 0.07, "mean_absolute_difference_as_percent_of_the_mean_size": 0.1, "mean_absolute_difference_in_changes_between_members_as_percent_of_their_mean_size": 5.9}, "PBEsol against r²SCAN": {"on_each_member's_sign": {"agree": 5, "disagree": 0}, "on_each_pair's_order": {"agree": 9, "disagree": 0, "too_close_to_tell": 1}, "mean_difference": 0.068, "mean_absolute_difference_as_percent_of_the_mean_size": 0.1, "mean_absolute_difference_in_changes_between_members_as_percent_of_their_mean_size": 11.2}}}, {"quantity": "shift from free HBr's Br bonded to H, in eV", "methods_and_checks": ["Plane-wave PAW DFT in VASP 6.6.1, as the difference of total energies with and without a core hole, corrected on a surface for the hole's periodic images. Each functional takes the same structure, which r²SCAN+rVV10 in our DFT code relaxed, mostly from a learned potential's proposal. Each element's binding energies are tied to one measured line, so the functionals' agreement on their size shows little, and it's their changes between members that test them. The runs have a frozen core, and on our test molecules r²SCAN's 2p shifts of Al, Si, P and S were on average 6 to 7% larger than all-electron PySCF's, by up to 0.6 eV, and some metals' were off by as large a share or more. A small shift whose initial- and final-state parts nearly cancel can be off by a larger one. A member with unlike atoms of an element gives the sort that its note names. Unless the quantity names an element, that atom can be of another element from one member to the next, as the one that binds comes first. Outside metals each face has its own zero, its vacuum level, so a change of binding energy between faces includes that of their potentials, and spectra wouldn't show it as it stands. Members can differ in their site and coverage, and their own records have the known errors."], "members": [{"member": "bare C54-TiSi₂(001)", "note": "3d5/2 of Br, bonded to Ti of the surface; counted from free HBr's Br bonded to H; its sort is unchecked against measurements", "r²SCAN": -5.1, "RPBE": -5.14, "PBEsol": -4.95}, {"member": "bare CoSi₂(111), ending in a Si–Co–Si trilayer", "note": "3d5/2 of Br, bonded to Si and Co of the surface; counted from free HBr's Br bonded to H; its sort is unchecked against measurements", "r²SCAN": -3.11, "RPBE": -3.26, "PBEsol": -3.11}, {"member": "bare NiSi(010), in the setting Pnma, whose b is the shortest axis", "note": "3d5/2 of Br, bonded to Si of the surface; counted from free HBr's Br bonded to H; its sort is unchecked against measurements", "r²SCAN": -3.82, "RPBE": -3.96, "PBEsol": -3.79}, {"member": "bare NiAl(110)", "note": "3d5/2 of Br, bonded to Al and 2 Ni of the surface; counted from free HBr's Br bonded to H; its sort is unchecked against measurements", "r²SCAN": -3.31, "RPBE": -3.45, "PBEsol": -3.25}, {"member": "bare RuAl(110)", "note": "3d5/2 of Br, bonded to 2 Ru and Al of the surface; counted from free HBr's Br bonded to H; its sort is unchecked against measurements", "r²SCAN": -3.55, "RPBE": -3.63, "PBEsol": -3.4}], "agreement": {"margin": 0.1, "all methods": {"on_each_member's_sign": {"agree": 5, "disagree": 0}, "on_each_pair's_order": {"agree": 10, "disagree": 0}}, "RPBE against r²SCAN": {"on_each_member's_sign": {"agree": 5, "disagree": 0}, "on_each_pair's_order": {"agree": 10, "disagree": 0}, "mean_difference": -0.11, "mean_absolute_difference_as_percent_of_the_mean_size": 2.9, "mean_absolute_difference_in_changes_between_members_as_percent_of_their_mean_size": 6.2}, "PBEsol against r²SCAN": {"on_each_member's_sign": {"agree": 5, "disagree": 0}, "on_each_pair's_order": {"agree": 10, "disagree": 0}, "mean_difference": 0.078, "mean_absolute_difference_as_percent_of_the_mean_size": 2.1, "mean_absolute_difference_in_changes_between_members_as_percent_of_their_mean_size": 9.4}}}, {"quantity": "shift from the substrate's own line, of a surface atom that the species has changed, in eV", "methods_and_checks": ["Plane-wave PAW DFT in VASP 6.6.1, as the difference of total energies with and without a core hole, corrected on a surface for the hole's periodic images. Each functional takes the same structure, which r²SCAN+rVV10 in our DFT code relaxed, mostly from a learned potential's proposal. Each element's binding energies are tied to one measured line, so the functionals' agreement on their size shows little, and it's their changes between members that test them. The runs have a frozen core, and on our test molecules r²SCAN's 2p shifts of Al, Si, P and S were on average 6 to 7% larger than all-electron PySCF's, by up to 0.6 eV, and some metals' were off by as large a share or more. A small shift whose initial- and final-state parts nearly cancel can be off by a larger one. A member with unlike atoms of an element gives the sort that its note names. Unless the quantity names an element, that atom can be of another element from one member to the next, as the one that binds comes first. Outside metals each face has its own zero, its vacuum level, so a change of binding energy between faces includes that of their potentials, and spectra wouldn't show it as it stands. Members can differ in their site and coverage, and their own records have the known errors."], "members": [{"member": "bare C54-TiSi₂(001)", "note": "2p3/2 of surface Ti bonded to 8 Si, and to Br of the species; its sort is unchecked against measurements", "r²SCAN": 0.87, "RPBE": 0.8, "PBEsol": 0.8}, {"member": "bare CoSi₂(111), ending in a Si–Co–Si trilayer", "note": "2p3/2 of surface Co bonded to 7 Si, and to Br of the species; its sort is unchecked against measurements", "r²SCAN": -0.33, "RPBE": -0.33, "PBEsol": -0.31}, {"member": "bare NiSi(010), in the setting Pnma, whose b is the shortest axis", "note": "2p3/2 of surface Si bonded to 4 Ni and Si, and to Br of the species; its sort is unchecked against measurements", "r²SCAN": 0.19, "RPBE": 0.14, "PBEsol": 0.17}, {"member": "bare NiAl(110)", "note": "2p3/2 of surface Ni bonded to 6 Al and 4 Ni, and to Br of the species; its sort is unchecked against measurements", "r²SCAN": -0.36, "RPBE": -0.36, "PBEsol": -0.35}, {"member": "bare RuAl(110)", "note": "3d5/2 of surface Ru bonded to 6 Al and 4 Ru, and to Br of the species; its sort is unchecked against measurements", "r²SCAN": 0.03, "RPBE": 0.01, "PBEsol": 0.03}], "agreement": {"margin": 0.1, "all methods": {"on_each_member's_sign": {"agree": 4, "disagree": 0, "too_close_to_tell": 1}, "on_each_pair's_order": {"agree": 9, "disagree": 0, "too_close_to_tell": 1}}, "RPBE against r²SCAN": {"on_each_member's_sign": {"agree": 4, "disagree": 0, "too_close_to_tell": 1}, "on_each_pair's_order": {"agree": 9, "disagree": 0, "too_close_to_tell": 1}, "mean_difference": -0.028, "mean_absolute_difference_as_percent_of_the_mean_size": 7.9, "mean_absolute_difference_in_changes_between_members_as_percent_of_their_mean_size": 6.4}, "PBEsol against r²SCAN": {"on_each_member's_sign": {"agree": 4, "disagree": 0, "too_close_to_tell": 1}, "on_each_pair's_order": {"agree": 9, "disagree": 0, "too_close_to_tell": 1}, "mean_difference": -0.012, "mean_absolute_difference_as_percent_of_the_mean_size": 6.7, "mean_absolute_difference_in_changes_between_members_as_percent_of_their_mean_size": 7.0}}}]}